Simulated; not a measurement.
{"material": "amorphous In₃₁Sn₃₁Si₂₈Mg₁₀ oxide", "family": "amorphous oxide semiconductors", "design": {"base": "In", "second": "Si", "second_percent": 28, "third": "Mg", "third_percent": 10, "fourth": "Sn", "fourth_percent": 31}, "nominal_atomic_percent": {"In": 11.29, "Mg": 3.64, "O": 63.57, "Si": 10.2, "Sn": 11.29}, "method": "One cell of this glass, which learned potentials quenched from the melt and DFT then relaxed. One cell's values scatter about the glass's. Springs kept the hot anions from pairing. So fast a quench leaves more disorder than a real glass has, and the composition may really crystallise or unmix. VASP then calculated the cells in r²SCAN+rVV10 at one k-point, without spin. A cell counts as relaxed if no force is over 0.15 eV/Å. A learned potential proposes how the ions follow a strain or a field, and directions in which it slides are pinned. That can leave one cell's modulus a fifth too high. The moduli are Voigt's averages, an upper bound. Neighbours are counted within 1.32 times the cation's usual distance to its three nearest anions, and their means are over the cations. The mean bond length averages each kind of bond's median. The formation energy is from the elements' crystals and molecules, whose runs had their own cutoff and k-meshes, with no correction. The electrons' responses are plain r²SCAN's. The spectrum is of independent electrons on a finer mesh, with the empty bands raised by HSE06's shift. Tauc's line is fitted where α is 30,000 to 200,000 per cm, and no gap is given where it ends well below the cells' lowest transitions. The index is at 633 nm, from ε∞ in a finite field, with that spectrum's dispersion.", "check_against_measurements": {"summary": "Against measurements on dense films and bulk glasses of oxides and oxynitrides, this method's mean error, and its root-mean-square error in a change, were: density 1% low and 5% (45 cases); Young's modulus 18% low and 21% (29 cases); index 1% high and 3% (34 cases); dielectric constant κ 3% low and 37% (76 cases); Tauc gap 13% low and 23% (31 cases, and 1 with no value). Over amorphous materials of all sorts, they were 1% high and 2% for 50 bond lengths, and 1% high and 13% for 53 coordination numbers. No formation energy or thermal conductivity was compared.", "properties": {"density": {"bar": "met", "least_change_taken_as_resolved": "12%"}, "Young's modulus": {"bar": "missed, with an error in a change of 21% (23% among films), against a bar of 11% and 64% for predicting no change", "least_change_taken_as_resolved": "26%"}, "refractive index": {"bar": "missed, with an error in a change of 4.1% among films, against a bar of 3.5% and 19% for predicting no change", "least_change_taken_as_resolved": "7%"}, "dielectric constant κ": {"bar": "missed, with an error in a change of 37% (45% among films), against a bar of 15% and 90% for predicting no change", "least_change_taken_as_resolved": "57%"}, "mean bond length": {"bar": "missed, with an error in a change of 2.7% among films, against a bar of 2% and 22% for predicting no change", "least_change_taken_as_resolved": "4%"}, "mean coordination number": {"bar": "missed, with an error in a change of 13% (15% among films), against a bar of 10% and 69% for predicting no change", "least_change_taken_as_resolved": "17%"}}}, "atoms_in_the_cell": {"In": 12, "Mg": 4, "O": 64, "Si": 10, "Sn": 11}, "density_g_per_cm3": 5.106, "youngs_modulus_gpa": 94.446, "mean_coordination": 5.108, "mean_bond_length_angstrom": 1.996, "formation_energy_ev_per_atom": -2.183, "static_dielectric_constant": 11.33, "refractive_index": 1.856, "tauc_gap_ev": 3.061, "bulk_modulus_gpa": 89.906, "shear_modulus_gpa": 35.642, "electronic_dielectric_constant": 3.33, "hse06_gap_between_levels_at_gamma_ev": 2.9, "failures": [], "structure_from_the_learned_potential": {"cubic_cell_side_angstrom": 11.015, "positions_angstrom": {"In": [[0.341, 7.215, 8.321], [9.703, 10.606, 2.364], [1.283, 9.396, 6.17], [2.533, 7.127, 4.086], [6.999, 0.005, 4.454], [5.379, 5.367, 3.302], [5.023, 0.824, 10.008], [9.067, 8.614, 5.677], [8.427, 3.624, 3.856], [3.731, 4.715, 6.235], [9.438, 9.657, 8.928], [5.621, 7.985, 5.822]], "Mg": [[1.744, 5.787, 0.779], [6.166, 3.349, 0.936], [6.376, 9.966, 8.211], [2.084, 2.332, 8.314]], "O": [[7.67, 4.75, 0.255], [5.69, 0.864, 7.952], [7.206, 4.987, 4.871], [3.315, 9.533, 1.849], [9.906, 10.231, 4.525], [3.235, 7.686, 10.923], [1.342, 3.864, 1.533], [5.046, 3.388, 7.083], [6.528, 3.284, 2.87], [3.852, 6.992, 2.472], [9.026, 6.599, 6.11], [2.49, 4.188, 8.013], [4.873, 9.841, 9.793], [6.734, 6.375, 7.123], [4.552, 6.395, 5.08], [9.262, 1.112, 0.645], [7.782, 8.489, 8.338], [8.332, 4.169, 7.088], [1.979, 8.614, 8.026], [8.748, 6.095, 9.017], [7.699, 10.283, 2.496], [1.25, 6.775, 2.399], [10.152, 4.096, 10.471], [6.721, 1.816, 10.828], [10.877, 1.212, 2.956], [10.335, 8.7, 1.648], [1.271, 6.038, 9.722], [1.196, 1.585, 0.157], [5.565, 1.424, 5.357], [8.856, 2.108, 9.194], [9.424, 3.731, 1.883], [3.055, 4.66, 10.613], [8.75, 7.925, 3.679], [7.837, 10.777, 9.707], [4.357, 2.32, 1.429], [8.357, 1.514, 4.16], [8.04, 7.959, 0.544], [10.998, 5.314, 7.376], [3.041, 9.113, 4.941], [7.205, 9.579, 5.971], [5.567, 8.241, 1.046], [6.173, 6.797, 9.587], [9.907, 6.23, 0.987], [10.473, 8.833, 7.237], [3.081, 1.052, 4.098], [6.964, 6.439, 2.451], [4.908, 8.848, 7.462], [9.396, 0.81, 6.91], [0.04, 2.661, 8.08], [10.333, 8.156, 10.075], [5.414, 0.399, 3.013], [1.07, 0.491, 5.777], [10.28, 5.294, 3.988], [4.101, 3.929, 4.163], [10.767, 0.189, 9.057], [3.309, 1.396, 6.793], [1.788, 3.027, 5.506], [3.409, 1.994, 9.734], [5.652, 8.929, 3.891], [0.552, 7.971, 4.785], [2.014, 5.703, 5.503], [10.112, 3.102, 5.188], [3.64, 6.369, 8.453], [5.154, 5.008, 1.135]], "Si": [[3.938, 8.131, 1.301], [7.42, 6.929, 8.563], [2.311, 1.524, 5.469], [8.174, 1.184, 10.415], [2.647, 5.299, 9.169], [9.648, 7.796, 0.467], [9.233, 4.76, 0.614], [5.004, 1.817, 6.847], [10.061, 1.38, 8.265], [7.876, 5.495, 6.248]], "Sn": [[6.394, 6.369, 0.461], [0.386, 4.586, 5.504], [3.767, 8.315, 9.006], [2.741, 2.845, 0.43], [7.124, 8.418, 2.487], [10.138, 1.119, 5.053], [3.974, 10.185, 3.565], [9.685, 4.289, 8.517], [4.859, 2.264, 3.462], [10.891, 2.411, 1.335], [10.54, 7.131, 3.259]]}}, "structure_relaxed_by_dft": {"cubic_cell_side_angstrom": 10.994, "positions_angstrom": {"In": [[0.35, 7.195, 8.306], [9.708, 10.595, 2.357], [1.284, 9.376, 6.163], [2.533, 7.112, 4.092], [7.003, 0.016, 4.44], [5.369, 5.359, 3.307], [5.024, 0.805, 10.023], [9.059, 8.598, 5.657], [8.415, 3.63, 3.853], [3.741, 4.729, 6.247], [9.417, 9.636, 8.9], [5.628, 7.971, 5.799]], "Mg": [[1.82, 5.796, 0.773], [6.153, 3.349, 0.934], [6.356, 9.95, 8.184], [2.067, 2.289, 8.318]], "O": [[7.64, 4.746, 0.255], [5.68, 0.866, 7.959], [7.177, 4.991, 4.854], [3.285, 9.517, 1.853], [9.886, 10.219, 4.509], [3.228, 7.645, 10.906], [1.356, 3.869, 1.53], [5.059, 3.397, 7.078], [6.515, 3.289, 2.869], [3.845, 6.975, 2.47], [8.992, 6.59, 6.11], [2.471, 4.142, 7.984], [4.854, 9.804, 9.777], [6.697, 6.351, 7.116], [4.543, 6.388, 5.072], [9.259, 1.117, 0.643], [7.761, 8.47, 8.31], [8.293, 4.148, 7.073], [1.988, 8.586, 8.013], [8.689, 6.063, 9.024], [7.702, 10.274, 2.484], [1.263, 6.759, 2.39], [10.127, 4.083, 10.457], [6.712, 1.816, 10.826], [10.895, 1.223, 2.955], [10.327, 8.692, 1.632], [1.277, 6.009, 9.704], [1.183, 1.592, 0.135], [5.566, 1.422, 5.354], [8.826, 2.108, 9.17], [9.399, 3.728, 1.885], [3.076, 4.633, 10.573], [8.733, 7.906, 3.661], [7.82, 10.753, 9.698], [4.349, 2.312, 1.435], [8.355, 1.522, 4.131], [8.02, 7.957, 0.532], [10.957, 5.307, 7.371], [3.04, 9.102, 4.938], [7.192, 9.569, 5.96], [5.551, 8.243, 1.047], [6.12, 6.816, 9.57], [9.868, 6.225, 1.001], [10.458, 8.817, 7.222], [3.081, 1.04, 4.089], [6.948, 6.43, 2.439], [4.901, 8.82, 7.44], [9.37, 0.801, 6.888], [0.033, 2.66, 8.061], [10.308, 8.125, 10.036], [5.415, 0.397, 3.0], [1.07, 0.491, 5.78], [10.268, 5.282, 3.98], [4.088, 3.921, 4.173], [10.75, 0.189, 9.037], [3.312, 1.406, 6.775], [1.767, 3.018, 5.453], [3.405, 1.961, 9.717], [5.639, 8.906, 3.869], [0.545, 7.958, 4.771], [2.011, 5.701, 5.518], [10.079, 3.105, 5.203], [3.633, 6.328, 8.401], [5.121, 5.001, 1.135]], "Si": [[3.923, 8.12, 1.302], [7.38, 6.916, 8.551], [2.308, 1.524, 5.453], [8.159, 1.185, 10.403], [2.64, 5.26, 9.132], [9.628, 7.786, 0.458], [9.203, 4.756, 0.617], [5.006, 1.823, 6.847], [10.034, 1.377, 8.243], [7.843, 5.482, 6.24]], "Sn": [[6.361, 6.361, 0.459], [0.39, 4.577, 5.506], [3.773, 8.272, 8.984], [2.741, 2.833, 0.424], [7.116, 8.413, 2.467], [10.13, 1.129, 5.039], [3.971, 10.168, 3.559], [9.646, 4.274, 8.504], [4.856, 2.262, 3.463], [10.877, 2.423, 1.33], [10.525, 7.112, 3.236]]}}, "run_times": ["melt and quench on the learned potential PET-MAD-S 1.6 (with VASP's single points, to correct its pressure), 6 runs (96 to 104 atoms): 3,908 to 8,486 s each on 16 vCPUs (AMD EPYC).", "r²SCAN+rVV10 relaxation in VASP, 6 runs (96 to 104 atoms): 456 to 3,517 s each on 16 vCPUs (AMD EPYC, Intel Xeon).", "r²SCAN response to a field in VASP, 4 runs (96 to 104 atoms): 1,126 to 2,889 s each on 16 vCPUs (AMD EPYC, Intel Xeon).", "r²SCAN+rVV10 force constants in VASP, 4 runs (96 to 104 atoms): 705 to 1,386 s each on 16 vCPUs (AMD EPYC).", "r²SCAN+rVV10 elastic constants in VASP, 6 runs (96 to 104 atoms): 1,229 to 2,309 s each on 16 vCPUs (AMD EPYC).", "HSE06 levels in VASP, 4 runs (96 to 104 atoms): 170 to 356 s each on 16 vCPUs (AMD EPYC, Intel Xeon).", "r²SCAN optical spectrum in VASP, 4 runs (96 to 104 atoms): 811 to 1,772 s each on 16 vCPUs (AMD EPYC, Intel Xeon)."]}